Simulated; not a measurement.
{"material": "amorphous SiO₂/largely crystalline HfO₂ with an oxide layer of 75% Pb and 25% Ce", "family": "dipole layers between amorphous silica and largely crystalline hafnia", "design": {"dopant": "Pb", "codopant": "Ce", "share": 25}, "added_cations_1e14_per_cm2": {"Ce": 1.81, "Pb": 5.44}, "method": "Learned potentials made this structure. NEP89 quenched the two films, and PET-MAD relaxed them, and then, with every mass set to 25 u, melted the middle of the stack at 5000 K, held it at 3200 K for 4.5 ps, cooled it to 1400 K in 9 ps and then to 100 K, and relaxed it. r²SCAN at 500 eV (PAW, Γ point, dipole correction) then relaxed it for up to 12 steps, towards 0.12 eV/Å. Atoms tagged 0 stayed where the potentials put them, and those tagged 2 moved as one body. The undoped stacks' and crystalline oxides' values were calculated beforehand in the DFT code, with the same PAW files. A threshold shift is the vacuum step of a blank, which is the same stack with a layer of HfO₂, less this stack's.", "check_against_measurements": "This method missed its check: for six elements, differences between mean shifts were 0.32 V off, where 0.25 was allowed and predicting no change gives 0.44. That supports a large change's direction, and not its size. The other quantities are unchecked. No measured shift was compared for Ce. No measured shift was compared for Pb.", "limits": "There is no silicon channel, gate metal or fixed charge, and the layer was put at the interface by hand. The potentials have no explicit long-range electrostatics. PET-MAD's energies favour large dipoles more than r²SCAN's do, so it probably exaggerates differences between layers. The slab's free faces can set its gap. The melt's height is fixed by an assumed volume for each oxide, which the added thickness mostly repeats.", "note": "This is one small glass. Its step scatters from glass to glass by 0.6 to 1.2 V, depending on the layer, so only the mean of many is a prediction. A state's shares are as the DFT code divides it among the atoms, and another division would give other shares.", "zero_of_the_shifts": "The blank only adds HfO₂ to HfO₂, which should shift nothing, yet its vacuum step lies 0.26 ± 0.05 V from that of the stack with no layer, for an unknown cause. So the zero of these shifts is unsure by about that much, and those from the blank were mostly more negative than the measured ones.", "threshold_shift_of_all_cells_V": {"mean": -0.707, "standard_error": 0.065, "cells": 122, "mean_from_the_stack_with_no_layer": -0.448}, "r2SCAN": {"vacuum_step_hafnia_less_silica_eV": -1.318, "slab_gap_eV": 1.365, "highest_filled_state_shares": {"O": 0.66, "Si": 0.01, "Hf": 0.01, "Pb": 0.23, "Ce": 0.09}, "lowest_empty_state_shares": {"O": 0.04, "Si": 0.0, "Hf": 0.0, "Pb": 0.0, "Ce": 0.96}, "threshold_shift_V": -0.11, "largest_force_left_eV_per_angstrom": 0.074, "dopants": {"Ce": {"effective_coordination_number": 5.16, "oxygen_bond_angstrom": 2.231, "share_of_its_oxygens_on_Si": 0.17, "share_of_its_oxygens_on_Hf": 0.75}, "Pb": {"effective_coordination_number": 3.23, "oxygen_bond_angstrom": 2.334, "share_of_its_oxygens_on_Si": 0.68, "share_of_its_oxygens_on_Hf": 0.42}}, "Si_O_Si_bridges": 41, "oxygens_on_one_Si": 14, "O_O_bonds": 0}, "structure_from_the_learned_potentials": {"cell_angstrom": [10.5, 10.5, 30.0], "elements": "O Si Si Si O O O Si O O O Si Si O Si O Si Si Si O Si O O Si O O O Si Si O O O O O Si O O Si O O Si O O O O Si O O Si O O O O Si O Si O O O Si Si O O Si O O O O O O O O O O O O O O O Hf O O O Hf O O O Hf O O Hf O Hf O O O O Hf O O O Hf O O Hf O O Hf Hf Hf O O O Hf O Hf O O O O O Hf Hf Hf Hf O O O Hf Hf O O Hf O O O Hf Hf Hf O Hf O O O O O O O Pb O Ce O O O Pb Pb Pb Ce Pb O Pb O", "tags": "001111000001101110010001101001100011101001111100110101001111100011011110122121111112121212212111211222211221211221212212121221111222122211212221111111111111111111", "positions_angstrom": [[3.377, 3.662, 6.036], [4.443, 4.417, 7.02], [7.194, 6.622, 9.17], [8.291, 1.571, 15.412], [8.281, 7.703, 9.675], [3.594, 10.069, 13.674], [4.053, 10.207, 8.484], [3.452, 9.07, 7.481], [10.32, 10.194, 5.849], [0.429, 7.787, 7.132], [9.6, 4.135, 7.347], [2.907, 10.339, 12.262], [4.58, 0.411, 9.803], [0.727, 4.237, 5.392], [6.402, 4.681, 11.559], [3.781, 1.782, 9.808], [0.82, 8.015, 11.544], [1.226, 7.245, 8.481], [0.24, 4.218, 8.466], [1.574, 5.554, 17.181], [5.361, 7.169, 6.964], [0.87, 9.965, 8.304], [9.397, 2.346, 5.358], [8.77, 8.938, 10.586], [0.774, 1.447, 10.03], [4.699, 8.564, 6.577], [8.328, 1.498, 17.087], [9.644, 3.925, 5.76], [10.428, 0.563, 8.979], [1.715, 9.32, 11.873], [6.168, 0.711, 9.785], [4.219, 6.012, 6.897], [7.773, 5.666, 7.991], [6.551, 6.678, 5.972], [1.408, 2.35, 11.225], [5.227, 3.716, 10.9], [9.889, 3.895, 9.804], [0.819, 9.331, 6.804], [0.054, 2.96, 11.99], [2.749, 7.837, 8.319], [1.814, 3.294, 6.238], [6.65, 5.84, 10.449], [2.245, 1.353, 12.194], [0.475, 7.326, 18.538], [7.951, 4.067, 11.742], [6.909, 9.863, 16.468], [6.019, 4.172, 6.627], [0.948, 5.666, 8.577], [7.147, 0.834, 11.093], [6.372, 1.188, 12.435], [9.992, 1.498, 7.726], [1.326, 6.783, 12.448], [1.41, 1.772, 5.828], [3.915, 3.353, 10.015], [2.364, 9.515, 6.353], [7.235, 5.285, 6.482], [5.784, 5.271, 12.904], [2.424, 3.584, 10.754], [0.795, 7.749, 9.949], [9.164, 3.196, 11.09], [0.935, 7.066, 16.947], [4.112, 3.984, 8.544], [5.928, 7.349, 8.492], [10.37, 1.303, 6.144], [7.576, 9.738, 11.34], [4.504, 5.897, 16.904], [1.483, 3.366, 7.836], [9.31, 10.111, 9.621], [4.11, 10.107, 11.141], [7.274, 2.835, 15.359], [8.168, 9.384, 17.376], [8.346, 4.826, 5.365], [3.308, 4.255, 18.738], [3.361, 5.388, 22.824], [10.36, 0.137, 22.821], [8.584, 1.537, 20.889], [6.86, 7.916, 22.634], [10.228, 1.946, 18.88], [6.195, 7.24, 18.697], [3.392, 8.18, 20.549], [1.696, 4.044, 20.777], [6.485, 4.269, 18.244], [6.186, 8.481, 15.965], [10.361, 3.914, 24.21], [7.104, 9.841, 19.723], [8.609, 2.62, 24.581], [8.504, 4.134, 20.748], [1.61, 1.251, 23.104], [5.02, 9.305, 20.882], [5.11, 7.873, 24.589], [3.361, 3.913, 24.206], [10.25, 6.922, 15.872], [5.112, 1.25, 23.104], [9.945, 9.774, 19.572], [1.562, 6.736, 20.963], [1.636, 1.556, 20.929], [3.359, 2.662, 22.62], [8.572, 0.554, 18.949], [5.108, 1.538, 21.037], [1.614, 5.061, 24.64], [3.36, 0.135, 22.818], [8.611, 6.506, 23.121], [1.61, 2.62, 24.574], [5.792, 0.286, 17.238], [1.68, 5.466, 19.326], [8.611, 10.317, 24.638], [10.361, 5.39, 22.828], [6.72, 8.054, 20.526], [10.36, 9.17, 24.216], [10.253, 3.131, 20.544], [1.602, 2.954, 16.368], [5.111, 2.619, 24.576], [10.353, 2.666, 22.623], [6.282, 2.624, 17.096], [5.111, 5.06, 24.639], [10.476, 8.09, 20.447], [10.352, 7.917, 22.635], [8.608, 7.874, 24.596], [1.716, 9.243, 20.618], [6.859, 2.664, 22.621], [10.424, 4.589, 19.076], [8.61, 1.253, 23.106], [6.913, 3.057, 20.601], [5.113, 6.502, 23.117], [6.862, 3.912, 24.209], [3.367, 6.839, 19.022], [5.128, 6.696, 20.955], [6.71, 1.794, 19.021], [5.202, 0.272, 19.426], [3.361, 9.169, 24.213], [6.863, 5.389, 22.826], [1.612, 10.316, 24.635], [3.115, 4.279, 16.416], [5.11, 10.315, 24.636], [1.608, 7.874, 24.588], [8.612, 5.062, 24.642], [5.065, 5.483, 19.06], [3.38, 2.868, 20.493], [6.861, 9.168, 24.215], [4.548, 2.956, 16.331], [1.611, 6.503, 23.118], [6.862, 0.135, 22.821], [3.358, 7.913, 22.632], [8.611, 7.296, 20.794], [5.128, 4.079, 20.577], [3.716, 9.401, 18.741], [1.09, 0.078, 17.131], [2.167, 7.982, 16.432], [1.384, 1.027, 15.129], [8.426, 1.793, 10.729], [1.567, 0.363, 18.996], [3.585, 1.536, 18.999], [7.427, 0.161, 15.109], [9.719, 1.702, 14.777], [3.972, 6.432, 13.352], [10.06, 3.574, 17.081], [7.964, 7.091, 17.036], [4.183, 7.988, 17.094], [0.49, 5.434, 14.0], [9.748, 8.428, 11.78], [5.863, 9.718, 13.315], [2.713, 5.069, 14.568]]}, "structure_after_r2SCAN": {"cell_angstrom": [10.5, 10.5, 30.0], "elements": "O Si Si Si O O O Si O O O Si Si O Si O Si Si Si O Si O O Si O O O Si Si O O O O O Si O O Si O O Si O O O O Si O O Si O O O O Si O Si O O O Si Si O O Si O O O O O O O O O O O O O O O Hf O O O Hf O O O Hf O O Hf O Hf O O O O Hf O O O Hf O O Hf O O Hf Hf Hf O O O Hf O Hf O O O O O Hf Hf Hf Hf O O O Hf Hf O O Hf O O O Hf Hf Hf O Hf O O O O O O O Pb O Ce O O O Pb Pb Pb Ce Pb O Pb O", "tags": "001111000001101110010001101001100011101001111100110101001111100011011110122121111112121212212111211222211221211221212212121221111222122211212221111111111111111111", "positions_angstrom": [[3.377, 3.662, 6.036], [4.443, 4.417, 7.02], [7.191, 6.62, 9.17], [7.852, 1.705, 15.442], [8.272, 7.707, 9.673], [3.541, 10.074, 13.686], [4.053, 10.207, 8.484], [3.452, 9.07, 7.481], [10.32, 10.194, 5.849], [0.429, 7.787, 7.132], [9.6, 4.135, 7.347], [2.864, 10.382, 12.278], [4.551, 0.424, 9.811], [0.727, 4.237, 5.392], [6.363, 4.702, 11.567], [3.754, 1.795, 9.8], [0.804, 8.06, 11.538], [1.226, 7.245, 8.481], [0.24, 4.218, 8.466], [1.153, 5.708, 17.202], [5.361, 7.169, 6.964], [0.87, 9.965, 8.304], [9.397, 2.346, 5.358], [8.745, 8.953, 10.58], [0.76, 1.455, 10.034], [4.699, 8.564, 6.577], [7.88, 1.659, 17.118], [9.644, 3.925, 5.76], [10.428, 0.563, 8.979], [1.662, 9.389, 11.854], [6.137, 0.726, 9.81], [4.219, 6.012, 6.897], [7.773, 5.666, 7.991], [6.551, 6.678, 5.972], [1.381, 2.373, 11.226], [5.192, 3.729, 10.914], [9.87, 3.887, 9.798], [0.819, 9.331, 6.804], [0.026, 2.978, 11.995], [2.749, 7.837, 8.319], [1.814, 3.294, 6.238], [6.635, 5.835, 10.44], [2.225, 1.4, 12.211], [0.035, 7.483, 18.572], [7.918, 4.088, 11.747], [6.462, 9.991, 16.53], [6.019, 4.172, 6.627], [0.948, 5.666, 8.577], [7.115, 0.836, 11.121], [6.338, 1.171, 12.465], [9.992, 1.498, 7.726], [1.312, 6.856, 12.48], [1.41, 1.772, 5.828], [3.891, 3.364, 10.017], [2.364, 9.515, 6.353], [7.235, 5.285, 6.482], [5.733, 5.326, 12.894], [2.393, 3.603, 10.735], [0.805, 7.75, 9.953], [9.131, 3.208, 11.096], [0.5, 7.216, 16.983], [4.112, 3.984, 8.544], [5.928, 7.349, 8.492], [10.37, 1.303, 6.144], [7.553, 9.743, 11.335], [4.071, 6.052, 16.947], [1.483, 3.366, 7.836], [9.304, 10.12, 9.62], [4.063, 10.134, 11.152], [6.835, 2.967, 15.368], [7.729, 9.534, 17.439], [8.346, 4.826, 5.365], [2.873, 4.42, 18.79], [2.913, 5.585, 22.873], [9.912, 0.334, 22.87], [8.138, 1.709, 20.931], [6.411, 8.113, 22.682], [9.782, 2.101, 18.914], [5.753, 7.418, 18.743], [2.941, 8.35, 20.59], [1.264, 4.24, 20.832], [6.071, 4.466, 18.269], [5.768, 8.6, 16.005], [9.913, 4.111, 24.258], [6.664, 10.022, 19.793], [8.161, 2.818, 24.63], [8.078, 4.294, 20.794], [1.162, 1.448, 23.152], [4.568, 9.484, 20.933], [4.661, 8.07, 24.638], [2.913, 4.11, 24.255], [9.83, 7.076, 15.9], [4.664, 1.447, 23.152], [9.5, 9.933, 19.608], [1.116, 6.916, 21.001], [1.178, 1.754, 20.966], [2.911, 2.859, 22.669], [8.132, 0.717, 18.994], [4.676, 1.721, 21.084], [1.166, 5.258, 24.689], [2.912, 0.332, 22.867], [8.162, 6.703, 23.17], [1.161, 2.817, 24.623], [5.347, 0.394, 17.303], [1.241, 5.636, 19.368], [8.162, 10.514, 24.686], [9.913, 5.587, 22.877], [6.273, 8.238, 20.578], [9.911, 9.367, 24.265], [9.829, 3.289, 20.584], [1.175, 3.089, 16.4], [4.662, 2.816, 24.624], [9.905, 2.863, 22.671], [5.889, 2.808, 17.142], [4.663, 5.256, 24.688], [10.03, 8.262, 20.494], [9.903, 8.114, 22.684], [8.159, 8.071, 24.644], [1.268, 9.418, 20.643], [6.411, 2.86, 22.67], [10.003, 4.732, 19.097], [8.162, 1.45, 23.155], [6.482, 3.224, 20.653], [4.664, 6.699, 23.166], [6.414, 4.11, 24.258], [2.93, 7.0, 19.06], [4.681, 6.88, 21.0], [6.266, 1.968, 19.055], [4.757, 0.442, 19.477], [2.912, 9.366, 24.262], [6.414, 5.586, 22.874], [1.163, 10.513, 24.683], [2.706, 4.39, 16.498], [4.661, 10.512, 24.684], [1.16, 8.071, 24.636], [8.164, 5.258, 24.69], [4.632, 5.65, 19.111], [2.937, 3.039, 20.544], [6.412, 9.365, 24.264], [4.121, 3.059, 16.44], [1.162, 6.7, 23.166], [6.413, 0.332, 22.87], [2.91, 8.11, 22.681], [8.159, 7.48, 20.846], [4.697, 4.257, 20.62], [3.276, 9.562, 18.784], [0.599, 0.228, 17.131], [1.742, 8.139, 16.487], [0.941, 1.149, 15.16], [8.392, 1.8, 10.763], [1.122, 0.519, 19.012], [3.134, 1.697, 19.061], [6.991, 0.285, 15.175], [9.287, 1.802, 14.81], [3.876, 6.41, 13.449], [9.64, 3.744, 17.089], [7.576, 7.24, 17.128], [3.755, 8.153, 17.144], [0.279, 5.597, 13.996], [9.728, 8.442, 11.769], [5.78, 9.69, 13.311], [2.448, 5.127, 14.613]]}, "run_times": ["melt and quench of 2 cells with the learned potential PET-MAD, 64 runs (162 atoms): 2,190 to 7,304 s each on 4 vCPUs (AMD EPYC, Intel Xeon).", "r²SCAN relaxation, 128 runs (162 atoms): 320 to 14,587 s each on 16 vCPUs (AMD EPYC, Intel Xeon).", "HSE06 single point, 3 runs (162 atoms): 591 to 923 s each on 16 vCPUs (AMD EPYC)."]}